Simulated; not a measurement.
{"formula": "Cu2SiTe2Se", "space_group": "Cmc2_1", "property": "lattice thermal conductivity", "of": {"temperature_K": 300}, "method": {"name": "the phonons' Boltzmann equation with three-phonon, four-phonon and isotope scattering, and wave-like tunnelling between branches, on forces from r²SCAN", "program": "The DFT code, phono3py 4.13 and FourPhonon 1.3, with our own scripts for the force constants", "known_error": "In our test of r²SCAN near 300 K on 44 crystals that are bonded in three dimensions, it lay typically 13% above single crystals' measured values and 50% above polycrystals', and one in ten was off by a factor of 2."}, "notes": ["Te and Se are ordered here on sites with like surroundings, over which a real sample may mix them at random. The conductivity is the ordered model's. Scattering by disorder is left out, so the disordered alloy's may be several times lower, above all where it mixes unlike masses.", "The conductivity is a mean over directions, for the perfect lattice as it is at 0 K, whether or not that survives to this temperature.", "The force constants were fitted to the forces in 118 randomly displaced supercells, with Born charges found by perturbation theory with r²SCAN.", "The strongest bonds set the cubic forces' share, which says little of a loosely held atom.", "The carriers' medians are weighted by the heat that each mode carries, and that of the free path needn't be the product of the other two. These medians follow whichever modes still carry the heat, so more scattering can raise them.", "Branches are counted from the lowest at each wavevector.", "The phonons' mesh has 810 wavevectors, and a listed mode's share of the heat is that of all its equivalent wavevectors together. The modes nearest Γ also stand for the longer waves that the mesh misses, so their shares, and those of the lowest frequencies, depend on the mesh.", "Tunnelling between branches is in the conductivity, and is left out of the shares of the heat and of the medians.", "Wavevectors q are in the reciprocal axes of the conventional cell.", "The values leave out spin–orbit coupling.", "The remaining notes are on the crystal's structure and ground state.", "r²SCAN puts Cu's and Ag's filled d levels too high, so such a compound's gap is typically 0.6 to 1.1 eV too narrow, and can close."], "caution": "Some of these results are doubtful; see the notes after them.", "values": {"conductivity_W_per_m_K": 5.0, "conductivity_by_axis_W_per_m_K": {"a": 4.9, "b": 4.8, "c": 5.2}, "isotopically_pure_conductivity_W_per_m_K": 5.0, "conductivity_in_100_nm_grains_W_per_m_K": 2.4, "conductivity_by_axis_within_one_100_nm_grain_W_per_m_K": {"a": 2.4, "b": 2.4, "c": 2.5}, "frequency_below_which_heat_is_carried_in_100_nm_grains_cm-1": {"50%": 45, "90%": 102}, "percent_of_heat_by_the_lowest_three_branches_in_100_nm_grains": 61, "lattice_thermal_diffusivity_mm2_per_s": 3.1, "isochoric_heat_capacity_MJ_per_m3_K": 1.61, "heat_carriers": {"median_free_path_nm": 120, "median_speed_km_per_s": 2.0, "median_lifetime_ps": 53, "percent_of_heat_capacity_that_carries_half_the_heat": 0.53}, "frequency_below_which_heat_is_carried_cm-1": {"50%": 32, "90%": 70}, "percent_of_heat_by_frequency_cm-1": {"0 to 20": 22, "20 to 40": 44, "40 to 60": 20, "60 to 80": 6, "80 to 100": 3, "100 to 120": 2, "over 120": 3}, "percent_of_heat_by_branch": {"1": 29, "2": 28, "3": 22, "4": 4, "5": 4, "6": 2, "7 to 36": 12}, "modes_that_carry_the_most_heat": [{"branch": 3, "at": "q = (0, 0, 1/9)", "equivalent_wavevectors": 2, "frequency_cm-1": 26, "speed_km_per_s": 4.5, "lifetime_ps": 110, "percent_of_heat": 3.1}, {"branch": 3, "at": "q = (1/5, 1/9, 1/9)", "equivalent_wavevectors": 8, "frequency_cm-1": 38, "speed_km_per_s": 3.8, "lifetime_ps": 49, "percent_of_heat": 2.9}, {"branch": 3, "at": "q = (0, 1/9, 1/9)", "equivalent_wavevectors": 4, "frequency_cm-1": 31, "speed_km_per_s": 3.9, "lifetime_ps": 77, "percent_of_heat": 2.7}, {"branch": 3, "at": "q = (1/5, 0, 1/9)", "equivalent_wavevectors": 4, "frequency_cm-1": 32, "speed_km_per_s": 4.0, "lifetime_ps": 71, "percent_of_heat": 2.6}, {"branch": 2, "at": "q = (0, 1/9, 0)", "equivalent_wavevectors": 2, "frequency_cm-1": 12, "speed_km_per_s": 2.2, "lifetime_ps": 370, "percent_of_heat": 2.4}, {"branch": 2, "at": "q = (1/5, 0, 0)", "equivalent_wavevectors": 2, "frequency_cm-1": 12, "speed_km_per_s": 2.3, "lifetime_ps": 320, "percent_of_heat": 2.2}, {"branch": 3, "at": "q = (1/5, 1/9, 0)", "equivalent_wavevectors": 4, "frequency_cm-1": 32, "speed_km_per_s": 4.0, "lifetime_ps": 56, "percent_of_heat": 2.0}, {"branch": 2, "at": "q = (0, 0, 1/9)", "equivalent_wavevectors": 2, "frequency_cm-1": 11, "speed_km_per_s": 2.0, "lifetime_ps": 360, "percent_of_heat": 2.0}], "heat_capacity_weighted_anharmonic_linewidth_percent_of_frequency": 1.5, "cubic_forces_at_classical_thermal_displacements_percent_of_harmonic": 23, "four_phonon_percent_of_heat_carrying_phonons_scattering": 13, "tunnelling_percent_of_conductivity": 2}, "structure": {"cell": {"a": 12.328, "b": 7.022, "c": 6.695}, "sites": [["Cu", "8b", 0.1559, 0.1746, 0], ["Si", "4a", 0, 0.3454, 0.4967], ["Te", "8b", 0.1651, 0.1727, 0.3803], ["Se", "4a", 0, 0.34, 0.8654]], "relaxed_in": "r²SCAN", "starting_structure": "a calculated one from the Alexandria database"}, "ground_state": {"method": "r²SCAN", "program": "dft", "energy_above_hull_meV_per_atom": 65, "magnetic_order": "none"}, "notes_on_the_results": {"notes": ["The conductivity would be 16% higher without four-phonon scattering, and 1% lower in the relaxation-time approximation.", "Our own correction for the longest sound waves, which phono3py's mesh samples poorly, gives 15% of the conductivity.", "The grains' walls are taken to scatter every phonon. The conductivity in grains includes 0.10 W/(m K) of tunnelling, which was calculated again with the walls' scattering added to the modes' widths. The values by axis within one grain include tunnelling.", "By the fitted force constants, the lowest optical mode at Γ is 44 cm⁻¹, moving the atoms mostly along a, with 46% of its kinetic energy on Te, 37% on Cu and 14% on Se; and the lowest mode of the waves that double the cell, at q = (0, 0, 1/2), is 38 cm⁻¹, moving the atoms mostly along a, with 52% of its kinetic energy on Te, 33% on Cu and 12% on Se. Under 40 cm⁻¹ the fit can be off by tens of cm⁻¹, and can hide a weak instability. A mode can be low because its atoms are heavy, so these shares needn't show which atom is held most loosely.", "A separate calculation of its harmonic spectrum, by frozen waves, found no imaginary mode at its own wavevectors."]}, "run_times": {"this_property": ["Drawing of randomly displaced supercells: 1 s on 4 vCPUs (AMD EPYC).", "r²SCAN single point, 118 runs: from 9 s (36 atoms, 9 k-points) to 40 s (60 atoms, 12 k-points) on 16 vCPUs, summing to 37 min.", "r²SCAN single point, 4 runs (36 atoms, 2×2×2 k-mesh): 30 to 33 s each on 4 vCPUs (AMD EPYC), summing to 2.1 min.", "r²SCAN DFPT permittivity and Born charges with their ground state (12 atoms, 128 k-points, further k-points of its own for the field's response): 1.8 min on 16 vCPUs (AMD EPYC).", "phono3py and FourPhonon, phonon Boltzmann transport with three-phonon scattering and randomly sampled four-phonon processes, after a fit of force constants to given forces (12 atoms, 810 three-phonon q-points): 5.5 min on 16 vCPUs (AMD EPYC).", "Together these used 12 vCPU-hours."]}}